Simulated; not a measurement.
{"formula": "CaMg4Au", "space_group": "Pmma", "property": "plasma frequency and Fermi velocity", "method": {"name": "r²SCAN", "program": "The DFT code and BoltzTraP2 26.3.1", "known_error": "In our tests on 28 metals, its plasma frequencies missed the measured ones by 13% in the median and were mostly too high, most of all in the magnets Fe and FeSn, at 1.7 and 2.6 times the measured."}, "notes": ["BoltzTraP2 interpolated the bands from 858 irreducible k-points. The sums over the Fermi surface are at 300 K, without spin–orbit coupling. The plasma frequency is Drude's, unscreened. All electrons are taken to have one mean free path λ, which isn't calculated. Correlations that make electrons heavier are left out."], "structure": {"cell": {"a": 8.827, "b": 4.288, "c": 7.635}, "sites": [["Ca", "2e", 0.25, 0, 0.4021], ["Mg", "2a", 0, 0, 0], ["Mg", "2f", 0.25, 0.5, 0.0477], ["Mg", "4j", 0.0636, 0.5, 0.6984], ["Au", "2e", 0.25, 0, 0.7986]], "relaxed_in": "r²SCAN", "starting_structure": "a calculated one from the Alexandria database"}, "values": {"plasma_frequency_eV": 4.52, "rms_fermi_velocity_1e5_m_per_s": 6.97, "resistivity_times_mean_free_path_1e-16_ohm_m2": 18.0, "lowest_plasma_frequency_eV": 3.22, "highest_plasma_frequency_eV": 5.25, "resistivity_times_mean_free_path_along_best_axis_1e-16_ohm_m2": 13.6, "resistivity_times_mean_free_path_along_worst_axis_1e-16_ohm_m2": 30.8}, "ground_state": {"method": "r²SCAN", "program": "dft", "energy_above_hull_meV_per_atom": 14, "magnetic_order": "none"}, "notes_on_the_results": {"notes": ["The plasma frequency is 5.25 eV along b, 4.82 along a and 3.22 along c, with a root mean square of 4.52. On their own k-mesh, these sums have 0.39 states per eV and atom at the Fermi level.", "The resistivity times λ is 13.6 × 10⁻¹⁶ Ω m² along b, 16.5 along a and 30.8 along c, with a harmonic mean of 18.0."]}, "run_times": {"this_property": ["r²SCAN single point with band energies, 7 runs (12 atoms, 168 k-points): from 10 s (bands at 60 k-points) to 38 s (bands at 858 k-points) on 16 vCPUs (AMD EPYC), summing to 2.4 min.", "BoltzTraP2, band interpolation and Boltzmann transport, 4 runs (12 atoms, 8 bands): from 4 s (60 irreducible k-points) to 10 s (858 irreducible k-points) on 4 vCPUs (AMD EPYC), summing to 28 s.", "Together these used 40 vCPU-minutes."]}}